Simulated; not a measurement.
{"material": "GaSe-type Ga₂SSe (S–Ga–Ga–Se from the bottom) on GaSe, parallel", "series": ["One layer on GaSe, parallel, on a common lattice: the upper layer changes", "GaSe-type Ga₂SSe (S–Ga–Ga–Se from the bottom) on one layer, parallel, on a common lattice: the lower layer changes"], "method": "Plane-wave PAW DFT in VASP, with static nuclei and a dipole correction, for a free-standing stack. It's relaxed in r²SCAN+rVV10 at 480 eV and 12×12 k-points, and again in each of rev-vdW-DF2, optB86b-vdW and LDA, on that method's own lattice. The layers are strained to one lattice, at which their tensions cancel, so there is no moiré. HSE06-D3(BJ) gives single points on the r²SCAN+rVV10 structures, at 350 eV and 9×9 k-points. Levels are generalised Kohn–Sham ones, on the mesh and the lines of symmetry, or for HSE06 on its mesh and at the main method's edges and valleys. Spin–orbit coupling is left out unless it's named, and starts with spin were tried in r²SCAN+rVV10. Each layer's type of structure is assumed, and it may never have been made in that form. The whole upper layer is shifted along the cell's long diagonal, and at each shift only its mean place in the plane is held. Each stacking keeps its symmetry, which in the hollows is threefold. Barriers and stresses are read from a Fourier series through those energies and slopes. Real bilayers switch by moving their walls, so the barrier gives no coercive field. The FFT grids are set by hand, so that compared runs share them, and VASP warns wherever one is under its accurate size.", "definitions": "In the eclipsed stacking the facing anions lie over each other, and the hollow ones are a third and two thirds of the cell's long diagonal from it. A stacking's letters are its planes' sites from the bottom, with capitals for the anions and a space between layers. Two layers are parallel if the sites run the same way from the first plane of each to its second. The binding energy is against the layers alone on the same lattice, per area of one interface, and a spacing is between the facing planes of atoms. The potential's step is the electrostatic potential in the vacuum above less that below, and so is positive where the dipole points up. An electron's vacuum level is that much higher below than above. The polarisation is the dipole per area, which is ε₀ times the step. The moved electrons are those that cross the middle of a gap as the layers are put together.", "known_errors": ["Against measurements, r²SCAN+rVV10's mean absolute error, as a share of their mean, is 16% for the steps of BN's and four dichalcogenides' parallel stacks of 2 to 6 layers (chiefly Wang et al., arXiv:2108.07659, and Cao et al., arXiv:2407.20303; 14 values, mostly too low; 18% in changes between like cases, with 13 of 16 the right way; mark met); 2.8% for a BN bilayer's steps up to 1.7 GPa (arXiv:2609.30491; 5 values, mostly too high; 13% in changes between like cases, with 10 of 10 the right way; mark met); 6% for the splittings at K between the layers of WSe₂ (2 values; 36% in changes between like cases, with 1 of 1 the right way; mark met); 7% for bilayers' shear modes (10 values, mostly too low; 29% in changes between like cases, with 4 of 4 the right way; mark met); 6% for their breathing modes (7 values, mostly too low; 48% in changes between like cases, with 5 of 5 the right way; mark met); 51% for a shear wall's width in WS₂ (Weston et al., arXiv:1911.12664, who don't define it; 1 value, too high; mark missed); 0.3% for hexagonal layers' lattice constants, against their bulk crystals' (11 values, mostly too high; 2.2% in changes between like cases, with 53 of 53 the right way; mark met); 1.6% for the distances between layers' middles, against their bulk crystals' (13 values, mostly too high; 3.4% in changes between like cases, with 67 of 67 the right way; mark met). The marks are our own, and were set beforehand.", "Barriers and binding energies weren't checked against measurements. In an early sample of these bilayers, the bridge's energy differs from the RPA's by 6% (40 cases, and 30% at worst) in r²SCAN+rVV10, and by 77% (40 cases, mostly above, and 124% at worst) in HSE06-D3(BJ). Neither the RPA nor HSE06-D3(BJ) has its own spacings, on which that energy depends steeply.", "The LDA has no long-range dispersion. Its binding energies in an early sample of bilayers differ from r²SCAN+rVV10's by 34% (144 cases, mostly below, and 50% at worst).", "In an early sample, Quantum ESPRESSO differs from VASP by 7% (47 cases, mostly below, and at worst −9.9 against +1.9 mV) in the step, and 11% (56 cases, mostly below, and 18% at worst) in the bridge's energy. Each such percentage is the sum of the differences' sizes over the sum of the values'. A later case can differ by more than the sample's worst.", "A Janus layer's own step differs between the codes through Quantum ESPRESSO's potentials, which were made for PBE. In one MoSSe layer its step is 11% under VASP's with PseudoDojo's and 5% over with SG15's, while harder potentials move VASP's by under 2%.", "Band edges and gaps weren't checked against measurements. These methods' gaps, HSE06's included, are usually under a free layer's quasiparticle gap."], "layers_from_the_bottom": [{"layer": "GaSe", "structure": "of GaSe's type", "r²SCAN+rVV10": {"own_lattice_constant_A": 3.751, "strain_percent": -1.19, "size_of_its_own_step_V": 0.0}}, {"layer": "GaSe-type Ga₂SSe (S–Ga–Ga–Se from the bottom)", "structure": "of GaSe's type", "r²SCAN+rVV10": {"own_lattice_constant_A": 3.664, "strain_percent": 1.15, "size_of_its_own_step_V": 0.219}}], "symmetry": "The two hollow stackings aren't related by symmetry, so they can differ in energy, and their dipoles needn't be opposite.", "lattice_constant_A": {"r²SCAN+rVV10": 3.706, "rev-vdW-DF2": 3.736, "optB86b-vdW": 3.727, "LDA": 3.662}, "binding_energy_in_the_lower_hollow_meV_per_A2": {"r²SCAN+rVV10": 14.96, "LDA": 8.84}, "stackings": {"first hollow": {"sites": "AbbA BccB", "spacing_A": {"r²SCAN+rVV10": 3.225, "rev-vdW-DF2": 3.151, "optB86b-vdW": 3.151, "LDA": 3.03}, "potential's_step_mV": {"r²SCAN+rVV10": 195.9, "rev-vdW-DF2": 221.1, "optB86b-vdW": 223.0, "LDA": 173.0, "HSE06-D3(BJ)": 200.0}, "upward_force_left_on_the_upper_layer_eV_per_A_per_cell": {"HSE06-D3(BJ)": -0.071}, "electrons_moved_up_1e12_per_cm2": {"r²SCAN+rVV10": [0.91]}, "shear_mode_of_rigid_layers_per_cm": {"r²SCAN+rVV10": 14.3, "rev-vdW-DF2": 14.4, "optB86b-vdW": 14.5, "LDA": 15.4}, "breathing_mode_of_rigid_layers_per_cm": {"r²SCAN+rVV10": 25.7, "rev-vdW-DF2": 25.7, "optB86b-vdW": 26.0, "LDA": 25.9}, "gap_eV": {"r²SCAN+rVV10": 2.029, "rev-vdW-DF2": 1.391, "rev-vdW-DF2 with spin–orbit coupling": 1.363, "optB86b-vdW": 1.471, "LDA": 1.604, "HSE06": 2.483}, "valence_and_conduction_edges_against_the_vacuum_above_eV": {"r²SCAN+rVV10": [-5.68, -3.652], "rev-vdW-DF2": [-5.598, -4.207], "rev-vdW-DF2 with spin–orbit coupling": [-5.565, -4.203], "optB86b-vdW": [-5.568, -4.097], "LDA": [-5.574, -3.97], "HSE06": [-5.945, -3.461]}, "their_places": {"r²SCAN+rVV10": ["0.14 of the way from Γ to K, with 61% and 39% on the layers from the bottom", "Γ, with 8% and 92% on the layers from the bottom"], "rev-vdW-DF2 with spin–orbit coupling": ["0.14 of the way from Γ to K, with 64% and 36% on the layers from the bottom", "Γ, with 13% and 87% on the layers from the bottom"], "HSE06": ["0.14 of the way from Γ to K, with 63% and 37% on the layers from the bottom", "Γ, with 9% and 91% on the layers from the bottom"]}}, "second hollow": {"sites": "AbbA CaaC", "energy_over_the_first_hollow_meV_per_cell": {"r²SCAN+rVV10": 1.57, "optB86b-vdW": 2.66, "LDA": 2.94, "HSE06-D3(BJ)": 2.16}, "spacing_A": {"r²SCAN+rVV10": 3.242, "rev-vdW-DF2": 3.176, "optB86b-vdW": 3.175, "LDA": 3.057}, "potential's_step_mV": {"r²SCAN+rVV10": 214.5, "rev-vdW-DF2": 251.1, "optB86b-vdW": 252.3, "LDA": 216.3, "HSE06-D3(BJ)": 212.5}, "upward_force_left_on_the_upper_layer_eV_per_A_per_cell": {"HSE06-D3(BJ)": -0.072}, "electrons_moved_up_1e12_per_cm2": {"r²SCAN+rVV10": [-0.11]}, "shear_mode_of_rigid_layers_per_cm": {"r²SCAN+rVV10": 13.8, "rev-vdW-DF2": 13.6, "optB86b-vdW": 13.7, "LDA": 14.5}, "breathing_mode_of_rigid_layers_per_cm": {"r²SCAN+rVV10": 25.9, "rev-vdW-DF2": 25.7, "optB86b-vdW": 26.0, "LDA": 26.0}, "gap_eV": {"r²SCAN+rVV10": 2.015, "rev-vdW-DF2": 1.388, "rev-vdW-DF2 with spin–orbit coupling": 1.362, "optB86b-vdW": 1.469, "LDA": 1.583, "HSE06": 2.484}, "valence_and_conduction_edges_against_the_vacuum_above_eV": {"r²SCAN+rVV10": [-5.674, -3.658], "rev-vdW-DF2": [-5.586, -4.198], "rev-vdW-DF2 with spin–orbit coupling": [-5.555, -4.193], "optB86b-vdW": [-5.557, -4.088], "LDA": [-5.559, -3.976], "HSE06": [-5.942, -3.458]}, "their_places": {"r²SCAN+rVV10": ["0.14 of the way from Γ to K, with 62% and 38% on the layers from the bottom", "M, with 12% and 88% on the layers from the bottom"], "rev-vdW-DF2 with spin–orbit coupling": ["0.14 of the way from Γ to K, with 65% and 35% on the layers from the bottom", "Γ, with 14% and 86% on the layers from the bottom"], "HSE06": ["0.14 of the way from Γ to K, with 63% and 37% on the layers from the bottom", "Γ, with 10% and 90% on the layers from the bottom"]}}, "bridge": {"sites": "midway between the hollows", "energy_over_the_first_hollow_meV_per_cell": {"r²SCAN+rVV10": 14.99, "LDA": 16.29, "HSE06-D3(BJ)": 22.08}, "spacing_A": {"r²SCAN+rVV10": 3.355, "LDA": 3.183}, "potential's_step_mV": {"r²SCAN+rVV10": 214.8, "LDA": 208.4, "HSE06-D3(BJ)": 215.5}, "upward_force_left_on_the_upper_layer_eV_per_A_per_cell": {"HSE06-D3(BJ)": -0.071}}, "eclipsed": {"sites": "AbbA AbbA", "energy_over_the_first_hollow_meV_per_cell": {"r²SCAN+rVV10": 68.18, "optB86b-vdW": 71.71, "LDA": 58.91, "HSE06-D3(BJ)": 102.72}, "spacing_A": {"r²SCAN+rVV10": 3.903, "rev-vdW-DF2": 3.811, "optB86b-vdW": 3.796, "LDA": 3.778}, "potential's_step_mV": {"r²SCAN+rVV10": 236.2, "rev-vdW-DF2": 279.9, "optB86b-vdW": 281.7, "LDA": 238.7, "HSE06-D3(BJ)": 236.0}, "upward_force_left_on_the_upper_layer_eV_per_A_per_cell": {"HSE06-D3(BJ)": -0.067}}}, "sliding_between_the_hollows": {"change_in_the_step_from_the_first_to_the_second_mV": {"r²SCAN+rVV10": 18.7, "rev-vdW-DF2": 30.0, "optB86b-vdW": 29.3, "LDA": 43.3, "HSE06-D3(BJ)": 12.5}, "half_the_change_in_polarisation_pC_per_m": {"r²SCAN+rVV10": 0.083, "rev-vdW-DF2": 0.133, "optB86b-vdW": 0.13, "LDA": 0.191, "HSE06-D3(BJ)": 0.055}, "methods_agree_on_that_change's_sign": "yes", "methods_agree_on_the_lower_hollow": "yes", "barrier_from_the_lower_hollow_meV_per_cell": {"r²SCAN+rVV10": 15.0, "LDA": 16.31}, "barrier_from_the_lower_hollow_meV_per_A2": {"r²SCAN+rVV10": 1.261, "LDA": 1.404}, "barrier_from_the_higher_hollow_meV_per_cell": {"r²SCAN+rVV10": 13.43, "LDA": 13.37}, "largest_shear_stress_out_of_the_lower_hollow_MPa": {"r²SCAN+rVV10": 295.0, "optB86b-vdW": 310.0, "LDA": 335.0}}, "r²SCAN+rVV10_along_the_long_diagonal": {"shift_from_the_eclipsed_stacking_A": [0.0, 1.07, 2.14, 2.675, 3.21, 3.745, 4.28, 5.35], "energy_meV_per_cell": [68.18, 43.11, 0.0, 8.39, 14.99, 9.27, 1.57, 43.19], "spacing_A": [3.903, 3.618, 3.225, 3.293, 3.355, 3.303, 3.242, 3.625], "potential's_step_mV": [236.2, 226.4, 195.9, 204.6, 214.8, 216.1, 214.5, 229.2]}, "r²SCAN+rVV10_structure_in_the_first_hollow": {"cell_A": [[3.2098, -1.8532, 0.0], [3.2098, 1.8532, 0.0], [0.0, 0.0, 27.0]], "fractional_positions": {"Se": "0.0000 0.0000 0.2657; 0.0000 0.0000 0.4433; 0.3333 0.3333 0.7343", "Ga": "0.3333 0.3333 0.3095; 0.3333 0.3333 0.3995; 0.6667 0.6667 0.6003; 0.6667 0.6667 0.6905", "S": "0.3333 0.3333 0.5627"}}, "run_times": ["r²SCAN+rVV10 relaxation in VASP, 8 runs (4 atoms): 154 to 804 s each on 8 vCPUs (AMD EPYC, Intel Xeon).", "r²SCAN+rVV10 relaxation in VASP, 7 runs (4 to 8 atoms): 359 to 1,056 s each on 16 vCPUs (AMD EPYC, Intel Xeon).", "r²SCAN+rVV10 relaxation in VASP, 6 runs (8 atoms): 671 to 992 s each on 32 vCPUs (AMD EPYC, Intel Xeon).", "r²SCAN+rVV10 single point and bands in VASP, 2 runs (8 atoms): 242 to 252 s each on 32 vCPUs (AMD EPYC).", "r²SCAN+rVV10 single points in VASP, 2 runs (8 atoms): 1,057 to 1,083 s each on 16 vCPUs (AMD EPYC).", "rev-vdW-DF2 relaxation in VASP, 13 runs (4 to 8 atoms): 55 to 947 s each on 8 vCPUs (AMD EPYC, Intel Xeon).", "rev-vdW-DF2 relaxation in VASP, 5 runs (8 atoms): 326 to 519 s each on 16 vCPUs (AMD EPYC, Intel Xeon).", "rev-vdW-DF2 single point and bands in VASP, 2 runs (8 atoms): 170 to 200 s each on 16 vCPUs (AMD EPYC).", "rev-vdW-DF2 single point and bands with spin–orbit coupling in VASP, 2 runs (8 atoms): 602 to 639 s each on 32 vCPUs (AMD EPYC).", "rev-vdW-DF2 single points in VASP, 2 runs (8 atoms): 662 to 672 s each on 8 vCPUs (AMD EPYC).", "optB86b-vdW relaxation in VASP, 13 runs (4 to 8 atoms): 110 to 646 s each on 8 vCPUs (AMD EPYC, Intel Xeon).", "optB86b-vdW relaxation in VASP, 5 runs (8 atoms): 268 to 540 s each on 16 vCPUs (AMD EPYC).", "optB86b-vdW single point and bands in VASP, 2 runs (8 atoms): 182 to 224 s each on 16 vCPUs (AMD EPYC).", "optB86b-vdW single points in VASP, 2 runs (8 atoms): 500 to 563 s each on 8 vCPUs (AMD EPYC, Intel Xeon).", "LDA relaxation in VASP, 13 runs (4 to 8 atoms): 32 to 313 s each on 8 vCPUs (AMD EPYC, Intel Xeon).", "LDA relaxation in VASP, 5 runs (8 atoms): 172 to 366 s each on 16 vCPUs (AMD EPYC, Intel Xeon).", "LDA single point and bands in VASP, 2 runs (8 atoms): 129 to 165 s each on 16 vCPUs (AMD EPYC).", "LDA single points in VASP, 2 runs (8 atoms): 561 to 610 s each on 8 vCPUs (AMD EPYC).", "HSE06-D3(BJ) single point in VASP, 4 runs (8 atoms): 1,497 to 2,896 s each on 32 vCPUs (AMD EPYC, Intel Xeon).", "r²SCAN+rVV10 single points with spin in VASP, 2 runs (8 atoms): 934 to 1,190 s each on 16 vCPUs (AMD EPYC).", "r²SCAN+rVV10 single points of the layers, together and alone, in VASP, 2 runs (8 atoms): 290 to 345 s each on 16 vCPUs (AMD EPYC)."]}